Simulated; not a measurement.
{"formula": "Ca3WO6", "space_group": "R-3", "property": "elastic stiffness", "method": {"name": "r²SCAN, from the stresses under strains of about 1% with the atoms relaxed, at 0 K", "program": "dft", "known_error": "In our tests of r²SCAN on semiconductors and insulators without moments, the bulk modulus was typically 6% from the measured one (167 crystals), and the shear modulus 4%, mostly too high (57)."}, "notes": ["The constants are the independent ones, in Voigt's notation, with x along a and y in the plane of a and b.", "The first three moduli are a polycrystal's, as Hill's means of Reuss's and Voigt's bounds, and they give the sound speeds and the Debye temperature. The hydrostatic bulk modulus is a single crystal's, in the limit of zero pressure. The minimum conductivity is Cahill's estimate of what vibrations alone would carry in the same solid fully disordered, at high temperature, and isn't the crystal's.", "An elastically stable crystal can still have unstable vibrations.", "The values leave out spin–orbit coupling.", "The remaining notes are on the crystal's structure and ground state.", "In a wide-gap oxide of Ti, V, Nb, Ta, Mo or W, the gap in r²SCAN is typically 0 to 15% below the measured edge of absorption, by our tests."], "values": {"bulk_modulus_GPa": 119, "shear_modulus_GPa": 52.7, "young_modulus_GPa": 138, "poisson_ratio": 0.31, "elastically_stable": true, "elastic_constants_GPa": {"C11": 205, "C12": 74.7, "C13": 87.0, "C33": 163, "C44": 48.6, "C14": -0.1, "C15": 8.8}, "density_g_per_cm3": 4.79, "hydrostatic_bulk_modulus_GPa": 118, "bulk_modulus_bounds_GPa": [118, 119], "shear_modulus_bounds_GPa": [51.4, 54.0], "universal_anisotropy_index": 0.25, "bulk_over_shear_modulus": 2.25, "young_moduli_along_x_y_z_GPa": [151, 151, 109], "linear_compressibilities_along_x_y_z_per_TPa": [2.51, 2.51, 3.45], "longitudinal_sound_speed_km_per_s": 6.28, "transverse_sound_speed_km_per_s": 3.32, "mean_sound_speed_km_per_s": 3.71, "debye_temperature_K": 460, "minimum_lattice_thermal_conductivity_W_per_m_K": 1.2}, "structure": {"cell": {"a": 9.358, "c": 10.968}, "sites": [["Ca", "18f", 0.0415, 0.2697, 0.2057], ["W", "3a", 0, 0, 0], ["W", "3b", 0, 0, 0.5], ["O", "18f", 0.0261, 0.1773, 0.896], ["O", "18f", 0.0275, 0.1852, 0.4039]], "relaxed_in": "r²SCAN", "starting_structure": "a calculated one from the Alexandria database"}, "ground_state": {"method": "r²SCAN", "program": "dft", "energy_above_hull_meV_per_atom": 0, "magnetic_order": "none"}, "run_times": {"this_property": ["r²SCAN relaxation in a fixed cell for the elastic constants, 5 runs (20 atoms, 81 k-points): from 7 s (2 steps) to 18 s (4 steps) on 16 vCPUs (AMD EPYC), summing to 66 s."]}}